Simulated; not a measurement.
{"formula": "Cs3Ge2Br7", "space_group": "I4/mmm", "property": "Bader charges", "method": {"name": "r²SCAN+rVV10, with Bader's analysis of the density", "program": "our DFT code", "known_error": "In our tests on over 100 crystals, our DFT code's and VASP's mean charges of an element differed by 0.01 e in the median, and by about 0.3 e at most, in perchlorates, where our DFT code's match a calculation with all the electrons."}, "notes": ["Sites are numbered by element in the order of the structure's list, and are given only where an element's atoms differ by 0.05 e or more.", "A Bader charge is not an oxidation state: in a salt it's usually smaller, and in an alloy it also counts how the atoms share the space.", "Our own script averages the atoms' charges, and gives any maximum of the density on a bond between two like atoms of a non-metal or metalloid to those atoms."], "caution": "The crystal's structure or ground state is in some doubt; see the notes after the results.", "structure": {"cell": {"a": 5.484, "c": 28.688}, "sites": [["Cs", "2a", 0, 0, 0], ["Cs", "4e", 0, 0, 0.1813], ["Ge", "4e", 0, 0, 0.4019], ["Br", "2b", 0, 0, 0.5], ["Br", "4e", 0, 0, 0.3061], ["Br", "8g", 0, 0.5, 0.0951]], "relaxed_in": "r²SCAN+rVV10", "starting_structure": "a calculated one from the Alexandria database"}, "values": {"mean_charges_e": {"Cs": 0.86, "Ge": 0.99, "Br": -0.65}, "charges_of_unlike_sites_e": {"Br1": -0.64, "Br2": -0.71, "Br3": -0.62}, "mean_basin_volumes_Å3": {"Cs": 39.3, "Ge": 16.8, "Br": 38.4}}, "ground_state": {"method": "r²SCAN+rVV10", "program": "our DFT code", "energy_above_hull_meV_per_atom": 9, "magnetic_order": "none"}, "notes_on_the_results": {"notes": ["The basins leave out 3% of the cell, where the density is under 0.001 electrons per bohr³.", "The remaining notes are on the crystal's structure and ground state.", "At its size, the gap in r²SCAN+rVV10 is typically 20 to 40% too narrow, by our tests, and can be under half the real one."]}, "run_times": {"this_property": ["Our DFT code, r²SCAN+rVV10 single point with Bader charges (12 atoms, 100 k-points): 27 s on 4 vCPUs (Intel Xeon)."]}}